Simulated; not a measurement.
{"material": "amorphous Al₇₃La₁₇Hf₁₀ oxynitride with 29% N", "family": "amorphous high-κ oxides", "design": {"base": "Al", "second": "Hf", "second_percent": 10, "third": "La", "third_percent": 17, "fourth": null, "fourth_percent": 0, "nitrogen": 29}, "nominal_atomic_percent": {"Al": 31.01, "Hf": 4.25, "La": 7.22, "N": 16.68, "O": 40.83}, "method": "One cell of this glass, which learned potentials quenched from the melt and DFT then relaxed. One cell's values scatter about the glass's. Springs kept the hot anions from pairing. So fast a quench leaves more disorder than a real glass has, and the composition may really crystallise or unmix. VASP then calculated the cells in r²SCAN+rVV10 at one k-point, without spin. A cell counts as relaxed if no force is over 0.15 eV/Å. A learned potential proposes how the ions follow a strain or a field, and directions in which it slides are pinned. That can leave one cell's modulus a fifth too high. The moduli are Voigt's averages, an upper bound. Neighbours are counted within 1.32 times the cation's usual distance to its three nearest anions, and their means are over the cations. The mean bond length averages each kind of bond's median. The formation energy is from the elements' crystals and molecules, whose runs had their own cutoff and k-meshes, with no correction. The electrons' responses are plain r²SCAN's. The spectrum is of independent electrons on a finer mesh, with the empty bands raised by HSE06's shift. Tauc's line is fitted where α is 30,000 to 200,000 per cm, and no gap is given where it ends well below the cells' lowest transitions. The index is at 633 nm, from ε∞ in a finite field, with that spectrum's dispersion.", "check_against_measurements": {"summary": "Against measurements on dense films and bulk glasses of oxides and oxynitrides, this method's mean error, and its root-mean-square error in a change, were: density 1% low and 5% (45 cases); Young's modulus 18% low and 21% (29 cases); index 1% high and 3% (34 cases); dielectric constant κ 3% low and 37% (76 cases); Tauc gap 13% low and 23% (31 cases, and 1 with no value). Over amorphous materials of all sorts, they were 1% high and 2% for 50 bond lengths, and 1% high and 13% for 53 coordination numbers. No formation energy or thermal conductivity was compared.", "properties": {"density": {"bar": "met", "least_change_taken_as_resolved": "12%"}, "Young's modulus": {"bar": "missed, with an error in a change of 21% (23% among films), against a bar of 11% and 64% for predicting no change", "least_change_taken_as_resolved": "26%"}, "refractive index": {"bar": "missed, with an error in a change of 4.1% among films, against a bar of 3.5% and 19% for predicting no change", "least_change_taken_as_resolved": "7%"}, "dielectric constant κ": {"bar": "missed, with an error in a change of 37% (45% among films), against a bar of 15% and 90% for predicting no change", "least_change_taken_as_resolved": "57%"}, "Tauc gap": {"bar": "missed, with an error in a change of 23%, against a bar of 9% and 39% for predicting no change", "least_change_taken_as_resolved": "26%"}, "mean bond length": {"bar": "missed, with an error in a change of 2.7% among films, against a bar of 2% and 22% for predicting no change", "least_change_taken_as_resolved": "4%"}, "mean coordination number": {"bar": "missed, with an error in a change of 13% (15% among films), against a bar of 10% and 69% for predicting no change", "least_change_taken_as_resolved": "17%"}}}, "atoms_in_the_cell": {"Al": 31, "Hf": 4, "La": 7, "N": 16, "O": 41}, "density_g_per_cm3": 4.53, "youngs_modulus_gpa": 130.162, "mean_coordination": 4.69, "mean_bond_length_angstrom": 2.01, "formation_energy_ev_per_atom": -2.756, "bulk_modulus_gpa": 102.255, "shear_modulus_gpa": 50.535, "failures": [], "structure_from_the_learned_potential": {"cubic_cell_side_angstrom": 10.764, "positions_angstrom": {"Al": [[10.141, 2.412, 2.814], [8.696, 5.288, 5.075], [5.415, 0.568, 2.63], [6.1, 0.999, 5.888], [6.13, 3.023, 4.243], [2.56, 8.979, 10.375], [1.496, 3.174, 6.698], [0.877, 9.268, 7.861], [3.167, 6.231, 1.012], [0.642, 2.141, 0.006], [4.617, 4.802, 3.232], [3.31, 0.811, 7.394], [10.577, 7.954, 5.891], [0.171, 5.23, 0.976], [2.083, 3.665, 1.999], [0.268, 4.661, 4.435], [7.123, 6.716, 2.601], [1.118, 6.872, 8.863], [3.351, 2.046, 4.5], [10.122, 7.432, 3.376], [7.649, 4.233, 2.06], [6.135, 5.641, 10.602], [3.755, 10.135, 4.785], [7.337, 3.222, 8.42], [10.438, 4.413, 9.235], [3.357, 1.066, 10.751], [5.718, 1.312, 8.78], [4.23, 7.345, 8.56], [5.797, 5.812, 5.443], [10.162, 2.06, 8.076], [9.133, 2.088, 5.567]], "Hf": [[6.851, 6.451, 7.843], [8.159, 9.963, 7.691], [0.54, 0.051, 5.368], [4.434, 7.951, 2.846]], "La": [[5.807, 9.409, 10.596], [2.746, 6.55, 5.692], [9.224, 7.864, 0.16], [8.276, 10.029, 3.73], [1.091, 10.071, 2.241], [3.3, 3.967, 9.361], [8.613, 0.942, 0.411]], "N": [[4.936, 6.686, 6.957], [7.51, 5.724, 0.983], [0.067, 8.966, 4.269], [9.953, 1.107, 4.179], [3.91, 1.477, 9.05], [10.113, 9.574, 6.853], [1.132, 3.559, 8.443], [5.122, 1.516, 4.227], [3.17, 8.062, 1.082], [5.614, 6.492, 3.755], [0.433, 3.987, 2.733], [7.387, 5.438, 6.243], [1.159, 7.52, 7.119], [2.318, 0.474, 4.294], [10.591, 6.084, 9.873], [10.256, 6.34, 4.874]], "O": [[7.211, 10.35, 5.882], [10.552, 1.23, 9.55], [9.101, 3.568, 8.412], [8.031, 5.216, 3.47], [3.302, 5.948, 2.794], [3.306, 3.322, 3.185], [7.428, 2.234, 5.076], [8.576, 2.778, 2.075], [6.264, 10.46, 8.526], [2.144, 10.602, 0.113], [2.363, 2.512, 0.501], [8.31, 9.778, 9.857], [4.514, 5.21, 0.389], [8.05, 7.959, 7.919], [10.684, 6.78, 1.839], [6.131, 2.259, 7.325], [6.128, 8.039, 1.666], [3.804, 8.945, 9.134], [8.43, 7.811, 3.066], [6.934, 2.133, 9.781], [1.636, 4.435, 5.496], [7.027, 0.221, 2.015], [4.608, 0.601, 1.072], [3.008, 2.31, 6.344], [0.136, 1.414, 1.525], [1.87, 10.576, 7.253], [5.712, 7.121, 9.614], [5.008, 4.268, 4.968], [10.473, 3.66, 0.103], [4.493, 0.025, 6.314], [3.227, 8.433, 4.538], [4.951, 9.822, 3.457], [2.835, 6.344, 9.065], [8.748, 1.314, 7.277], [9.644, 3.777, 5.18], [1.96, 4.993, 0.73], [1.018, 8.595, 9.542], [6.58, 4.751, 9.055], [5.995, 3.752, 2.618], [9.741, 9.7, 1.54], [0.228, 1.941, 6.476]]}}, "structure_relaxed_by_dft": {"cubic_cell_side_angstrom": 10.764, "positions_angstrom": {"Al": [[10.145, 2.417, 2.817], [8.687, 5.282, 5.071], [5.423, 0.585, 2.628], [6.1, 0.986, 5.893], [6.131, 3.019, 4.253], [2.56, 8.996, 10.374], [1.501, 3.171, 6.692], [0.862, 9.281, 7.868], [3.157, 6.246, 1.016], [0.652, 2.135, 0.001], [4.613, 4.803, 3.239], [3.311, 0.808, 7.398], [10.566, 7.962, 5.894], [0.165, 5.226, 0.975], [2.081, 3.667, 1.997], [0.262, 4.667, 4.438], [7.119, 6.708, 2.602], [1.112, 6.883, 8.866], [3.35, 2.053, 4.5], [10.12, 7.429, 3.38], [7.648, 4.228, 2.058], [6.133, 5.636, 10.598], [3.775, 10.142, 4.777], [7.348, 3.216, 8.414], [10.436, 4.418, 9.234], [3.361, 1.086, 10.753], [5.724, 1.313, 8.783], [4.244, 7.357, 8.566], [5.787, 5.81, 5.451], [10.17, 2.059, 8.073], [9.133, 2.084, 5.568]], "Hf": [[6.857, 6.434, 7.846], [8.158, 9.963, 7.698], [0.547, 0.054, 5.367], [4.433, 7.944, 2.85]], "La": [[5.813, 9.428, 10.614], [2.727, 6.567, 5.712], [9.201, 7.855, 0.166], [8.27, 10.031, 3.737], [1.097, 10.06, 2.243], [3.298, 3.983, 9.362], [8.641, 0.925, 0.423]], "N": [[4.931, 6.678, 6.963], [7.512, 5.721, 0.978], [0.065, 8.96, 4.267], [9.956, 1.101, 4.176], [3.914, 1.486, 9.05], [10.114, 9.582, 6.845], [1.131, 3.571, 8.437], [5.12, 1.505, 4.238], [3.15, 8.082, 1.092], [5.617, 6.488, 3.756], [0.429, 3.995, 2.734], [7.376, 5.408, 6.247], [1.146, 7.537, 7.125], [2.319, 0.469, 4.288], [10.587, 6.09, 9.877], [10.245, 6.342, 4.887]], "O": [[7.208, 10.331, 5.889], [10.559, 1.224, 9.548], [9.109, 3.566, 8.4], [8.03, 5.221, 3.464], [3.313, 5.964, 2.795], [3.305, 3.331, 3.185], [7.429, 2.204, 5.068], [8.579, 2.771, 2.078], [6.26, 10.459, 8.519], [2.148, 10.624, 0.107], [2.367, 2.524, 0.502], [8.289, 9.765, 9.862], [4.507, 5.227, 0.382], [8.059, 7.951, 7.908], [10.678, 6.77, 1.846], [6.145, 2.251, 7.325], [6.125, 8.019, 1.657], [3.814, 8.953, 9.144], [8.426, 7.81, 3.062], [6.966, 2.108, 9.774], [1.633, 4.436, 5.495], [7.028, 0.206, 2.005], [4.614, 0.638, 1.075], [3.009, 2.303, 6.342], [0.154, 1.423, 1.534], [1.862, 10.584, 7.254], [5.73, 7.123, 9.609], [5.006, 4.264, 4.971], [10.49, 3.658, 0.094], [4.492, 0.022, 6.314], [3.252, 8.44, 4.544], [4.945, 9.83, 3.427], [2.835, 6.36, 9.053], [8.755, 1.307, 7.274], [9.641, 3.772, 5.177], [1.955, 5.004, 0.741], [1.021, 8.604, 9.545], [6.574, 4.729, 9.06], [5.994, 3.746, 2.621], [9.74, 9.7, 1.527], [0.229, 1.942, 6.47]]}}, "run_times": ["melt and quench on the learned potential PET-MAD-S 1.6 (with VASP's single points, to correct its pressure), 6 runs (99 to 104 atoms): 6,847 to 7,886 s each on 4 vCPUs (AMD EPYC).", "r²SCAN+rVV10 relaxation in VASP, 6 runs (99 to 104 atoms): 248 to 742 s each on 16 vCPUs (AMD EPYC, Intel Xeon).", "r²SCAN response to a field in VASP, 4 runs (101 to 104 atoms): 1,493 to 2,293 s each on 16 vCPUs (AMD EPYC).", "r²SCAN+rVV10 force constants in VASP, 4 runs (101 to 104 atoms): 491 to 892 s each on 16 vCPUs (AMD EPYC, Intel Xeon).", "r²SCAN+rVV10 elastic constants in VASP, 6 runs (99 to 104 atoms): 1,056 to 2,303 s each on 16 vCPUs (AMD EPYC, Intel Xeon).", "HSE06 levels in VASP, 4 runs (101 to 104 atoms): 118 to 301 s each on 16 vCPUs (AMD EPYC, Intel Xeon).", "r²SCAN optical spectrum in VASP, 4 runs (101 to 104 atoms): 416 to 741 s each on 16 vCPUs (AMD EPYC, Intel Xeon)."]}